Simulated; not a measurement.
{"formula": "YU3P4", "space_group": "Cmmm", "property": "optical response and colour of a metal", "method": {"name": "r²SCAN", "program": "dft", "known_error": "In our tests on 21 metals, its reflectance near 633 nm missed the measured one by 4 percentage points in the median, but by 19 to 28 in copper, TiN and AuAl₂, and in an earlier test by 38 in VN."}, "notes": ["The spectrum is that of independent particles, without local fields or spin–orbit coupling. The free electrons' damping isn't calculated, but taken as 0.1 eV. The transitions between bands are smeared by 0.1 eV, and their lifetimes, which would smooth peaks and dips, are left out.", "A reflectance is a flat surface's at normal incidence, and the colour is that of its mirror reflection in daylight. They and ε are means over polarisations. The film is free-standing and has that mean ε, and the sunlight is AM1.5G. The sphere is far smaller than the wavelength, and a value for a range is a mean over photon energy.", "These are the figures of the magnetic order that is given, and can change much with that order. The plasma energy and colour can be far off if the moments are false. Correlation, which makes the electrons of a narrow f band heavier, is left out, so the real plasma energies are probably lower. r²SCAN misplaces the f levels of uranium, so the transitions from or to them are unreliable.", "The lowest plasmon is taken as the first energy at which ε₁ rises through zero with an ε₂ under 2, or under 5 if that zero is sharp. The strongest peak of energy loss can lie far higher. Over 8 eV ε₁ often grazes zero, so the plasmon can be many eV wide, and another zero could have counted. Its energy hasn't been tested against measurement.", "The remaining notes are on the crystal's structure and ground state.", "A partly filled 5f shell has several states in r²SCAN, and a calculation can end in one that is up to 0.1 eV per atom above the lowest, with another gap and another ranking of the magnetic orders. In our tests, r²SCAN's volumes for metals with moments on uranium ran from 4% too small to 7% too large.", "DFT can miss strong correlation in the 5f bands of uranium, so the real states at the Fermi level may be quite different.", "r²SCAN can give a metal moments that are too large, or that the real one lacks, and can choose the wrong order."], "caution": "The crystal's structure or ground state is in some doubt; see the notes after the results.", "structure": {"cell": {"a": 8.156, "b": 11.435, "c": 3.963}, "sites": [["Y", "2a", 0, 0, 0], ["U", "2b", 0.5, 0, 0], ["U", "4f", 0.25, 0.25, 0.5], ["P", "4h", 0.2515, 0, 0.5], ["P", "4i", 0, 0.2483, 0]], "relaxed_in": "r²SCAN", "starting_structure": "a calculated one from the Alexandria database"}, "values": {"unscreened_plasma_energy_of_free_electrons_eV": 3.01, "least_unscreened_plasma_energy_over_polarisations_eV": 2.79, "polarisation_of_plasmon_and_onset": "along b", "lowest_plasmon_eV": 16.98, "interband_onset_eV": null, "reflectance_percent": {"450 nm": 34, "550 nm": 33, "633 nm": 33, "650 nm": 33}, "permittivity_at_633_nm": {"ε1": 6.9, "ε2": 8.0}, "interband_ε2": {"0.5 eV": 25, "0.75 eV": 18, "1 eV": 13, "1.25 eV": 10, "1.5 eV": 8.1, "2 eV": 8.0, "3 eV": 9.6, "5 eV": 7.6}, "colour_CIELAB": {"L*": 64, "a*": 1, "b*": -1, "C*": 1}, "sunlight_absorbed_by_an_opaque_piece_percent": 61, "daylight_through_a_10_nm_film_percent": 45, "width_of_hyperbolic_range_eV": 0.0, "absorption_of_a_small_sphere_in_water_um2_per_um3": {"400 to 700 nm": 12, "700 to 1350 nm": 9.6}, "mean_interband_ε2_from_800_to_2500_nm": 14}, "ground_state": {"method": "r²SCAN", "program": "dft", "energy_above_hull_meV_per_atom": 13, "magnetic_order": "ferromagnetic"}, "notes_on_the_results": {"notes": ["The free electrons' plasma energy is 3.01 eV (2.8 along a, 3.2 along b and 3.0 along c). The plasmon is given for light polarised along b, where the crystal conducts best. That polarisation's ε₁ first rises through zero at 0.91 eV, but with an ε₂ of 15 that is too damped to count as a plasmon. The lowest zero that is sharp, or has little loss, is the plasmon at 16.98 eV.", "Up to 8 eV, the mean ε₂ of the transitions between bands has local peaks of 11 at 3.8 eV and 9.7 at 7.2 eV. For light polarised along b, the ε₂ of the transitions between bands is already over 1 at 0.3 eV, the lowest energy that is looked at, so no onset is given. A clear window, in which it stays under 1 just above the plasmon, is looked for only where the plasmon lies under 5 eV.", "The absorption of a small sphere of it in water has no strong, clear peak between 0.5 and 5 eV, but rises to 49 μm² per μm³ by 5 eV. The sphere's plasmon needs ε₁ near −3.5 and a small ε₂.", "From 0.92 eV to 1.21 eV, ε₁ is negative for one polarisation and positive for another, and that is the widest of several such stretches. But to count as hyperbolic it has to be larger in size than ε₂ in both, and no such range is 0.05 eV wide. Within that stretch it comes nearest at 1.06 eV, where ε is −1.5 + 12i along a, 2.0 + 15i along b and −2.0 + 14i along c.", "The remaining notes are on the crystal's structure and ground state.", "The ground state's moments on uranium are the spins alone, without the orbital moments that spin–orbit coupling brings. The real moments on uranium, and their order, may be quite different, and in many such metals they vanish."]}, "run_times": {"this_property": ["r²SCAN single point with independent-particle optics (8 atoms, 528 k-points, 94 empty bands, k·p interpolation between the k-points, spin-polarised): 36 min on 16 vCPUs (Intel Xeon)."]}}